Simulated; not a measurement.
{"formula": "MgAlCrS4", "space_group": "Imma", "property": "dielectric response", "method": {"name": "r²SCAN finite displacements for the vibrations and the Born charges, by forces and Berry phases, and PBEsol+U (U = 2.8 eV on Cr) perturbation theory for the electronic permittivity, at 0 K, in its magnetic order", "program": "dft", "known_error": "In our tests on magnetic insulators, nearly all with a U, PBEsol's electronic permittivity on its own structures was typically 17% above the measured one (17 crystals, whose mean errors ran from 5 to 40%), and in CrN, where it stood in as it does here, both permittivities were about 35% above those of one measured film."}, "notes": ["The indices and the reflectance, at normal incidence, hold well below the gap and above the vibrations, and the polarisability is by Clausius and Mossotti's relation. A single permittivity is a mean over directions, and the single index and the reflectance follow from the mean electronic permittivity. The principal indices are listed lowest first, and the birefringence is their spread.", "Tensors have x along a and y in the plane of a and b, and a Born tensor is that of the atom at its site's listed position, with a row for each direction of the field. An element's sites are numbered in the structure's order.", "The listed frequencies are harmonic, at Γ and transverse, with each degenerate set given once. Stability away from Γ wasn't calculated.", "The remaining notes are on the crystal's structure and ground state.", "r²SCAN can choose the wrong magnetic order, or give one to a crystal that really has none."], "caution": "Some of these results are doubtful; see the notes after them.", "structure": {"cell": {"a": 7.168, "b": 7.218, "c": 10.189}, "sites": [["Mg", "4e", 0, 0.25, 0.6266], ["Al", "4c", 0.25, 0.25, 0.25], ["Cr", "4a", 0, 0, 0], ["S", "8h", 0, 0.0246, 0.2379], ["S", "8i", 0.2263, 0.25, 0.013]], "relaxed_in": "r²SCAN", "starting_structure": "a calculated one from the Materials Project"}, "values": {"static_permittivity": 10.8, "electronic_permittivity": 6.83, "ionic_permittivity": 3.97, "refractive_index": 2.61, "principal_refractive_indices": [2.531, 2.602, 2.706], "birefringence": 0.175, "reflectance_below_the_gap": 0.199, "electronic_polarisability_Å3_per_formula_unit": 20.8, "static_permittivity_tensor": [[10.5, 0, 0], [0, 11.3, 0], [0, 0, 10.7]], "electronic_permittivity_tensor": [[6.41, 0, 0], [0, 7.32, 0], [0, 0, 6.77]], "born_charges_e": [{"site": "Mg", "mean": 2.25, "tensor": [[2.48, 0, 0], [0, 2.01, 0], [0, 0, 2.26]]}, {"site": "Al", "mean": 2.98, "tensor": [[3.44, 0, 1.21], [0, 2.52, 0], [1.35, 0, 2.98]]}, {"site": "Cr", "mean": 2.11, "tensor": [[1.27, 0, 0], [0, 3.08, 0.86], [0, 0.73, 1.97]]}, {"site": "S1", "mean": -1.89, "tensor": [[-1.71, 0, 0], [0, -1.84, -0.09], [0, 0.19, -2.12]]}, {"site": "S2", "mean": -1.78, "tensor": [[-1.89, 0, 0.11], [0, -1.96, 0], [-0.17, 0, -1.49]]}], "infrared_active_frequencies_cm-1": [135, 137, 151, 154, 158, 207, 291, 294, 303, 305, 311, 316, 322, 335, 352, 353, 390, 391, 401, 407], "permittivity_that_each_adds": [0.01, 0.02, 0.15, 0.01, 0.07, 0.08, 0.03, 0.1, 0.72, 0.18, 0.51, 0.44, 0.0, 0.71, 0.03, 0.16, 0.31, 0.13, 0.3, 0.01], "other_optical_frequencies_cm-1": [137, 182, 183, 185, 193, 199, 207, 223, 235, 242, 293, 293, 296, 297, 308, 382, 382, 383, 395], "highest_polar_longitudinal_frequency_cm-1": 438}, "ground_state": {"method": "r²SCAN", "program": "dft", "energy_above_hull_meV_per_atom": 5, "magnetic_order": "antiferromagnetic"}, "notes_on_the_results": {"notes": ["Those differ slightly, which adds to the error of any difference between the runs, and can by itself fail a check.", "Perturbation theory here doesn't take r²SCAN with spin, so the electronic permittivity is PBEsol+U's, on the same structure. HSE06 gave no electronic permittivity. The response to a field didn't converge with the k-points of our usual mesh, and no finer one was run. So PBEsol stood in for HSE06, with a U of 2.8 eV on Cr. In our tests PBEsol+U's value was 8 to 34% above HSE06's in seven magnets, and 81% in one with a narrow gap, so it doesn't compare well with another crystal's in HSE06.", "Of the 3.97 that the ions add to the mean permittivity, 0.72 comes from the vibration at 303 cm⁻¹ (kinetic energy 52% Cr and 47% S), 0.71 from that at 335 cm⁻¹ (50% Al and 37% Mg) and 0.51 from that at 311 cm⁻¹ (56% S and 35% Cr). The lowest vibration that adds 0.1 or more is at 151 cm⁻¹ (40% S, 30% Mg and 27% Cr), and adds 0.15. The polar vibrations' mean frequency, weighted by what each adds and taken over inverse squares, is 295 cm⁻¹.", "The lowest optical vibration's kinetic energy is 47% S and 44% Cr, and the highest one's 56% S and 36% Al.", "The structure's symmetry forbids piezoelectricity.", "For comparison, the crystal was relaxed again and calculated wholly in PBEsol, with a U of 2.8 eV on Cr. Its volume there is 0.9% smaller. Its gap on the k-mesh is then 1.65 eV. That gives a mean electronic permittivity of 6.83 and a static one of 10.5, with the lowest vibration at 125 cm⁻¹. That relaxation, and any run in PBEsol with phonons or Berry phases, count in this record's times, but not in its values.", "A separate calculation in HSE06, on the structure that is given, and free to go on to a finer k-mesh, gave a mean electronic permittivity of 5.78.", "The remaining notes are on the crystal's structure and ground state.", "Without a U, the gap in r²SCAN of a compound with moments on an open d shell can be several times too narrow."]}, "run_times": {"this_property": ["r²SCAN finite-difference Γ-point phonons with their ground state (28 atoms, 36 k-points, spin-polarised): 4.4 min on 16 vCPUs (AMD EPYC).", "r²SCAN single point with Berry-phase polarisation, 16 runs (28 atoms, 48 k-points, spin-polarised): 11 to 33 s each on 16 vCPUs (AMD EPYC), summing to 6.4 min.", "HSE06 single point (28 atoms, 8 k-points, spin-polarised): 28 s on 16 vCPUs (AMD EPYC).", "HSE06 DFPT permittivity and Born charges with their ground state (28 atoms, 8 k-points, spin-polarised): 43 min on 32 vCPUs (AMD EPYC).", "PBEsol+U single point (28 atoms, 24 k-points, spin-polarised): 17 s on 4 vCPUs (AMD EPYC).", "PBEsol+U single point, 2 runs (28 atoms, 90 k-points, spin-polarised): 15 s each on 16 vCPUs (AMD EPYC).", "PBEsol+U single point with band energies, 5 runs (28 atoms, 90 k-points, spin-polarised): from 12 s (bands at 7 k-points) to 32 s (bands at 43 k-points) on 16 vCPUs (AMD EPYC), summing to 1.7 min.", "PBEsol+U DFPT permittivity and Born charges with their ground state (28 atoms, 8 k-points, spin-polarised): 2.1 min on 16 vCPUs (AMD EPYC).", "PBEsol+U DFPT permittivity and Born charges with their ground state (28 atoms, 36 k-points, further k-points of its own for the field's response, spin-polarised): 67 s on 16 vCPUs (AMD EPYC).", "PBEsol+U relaxation (28 atoms, 24 k-points, spin-polarised, 6 steps): 15 s on 16 vCPUs (AMD EPYC).", "PBEsol+U DFPT Γ-point phonons, permittivity and Born charges with their ground state (28 atoms, 36 k-points, further k-points of its own for the field's response, spin-polarised): 3.9 min on 16 vCPUs (AMD EPYC).", "Together these used 28 vCPU-hours."]}}